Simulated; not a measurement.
{"formula": "YIr2Al2", "space_group": "I4/mmm", "property": "optical response and colour of a metal", "method": {"name": "r²SCAN", "program": "dft", "known_error": "In our tests on 21 metals, its reflectance near 633 nm missed the measured one by 4 percentage points in the median, but by 19 to 28 in copper, TiN and AuAl₂, and in an earlier test by 38 in VN."}, "notes": ["The spectrum is that of independent particles, without local fields or spin–orbit coupling. The free electrons' damping isn't calculated, but taken as 0.1 eV. The transitions between bands are smeared by 0.1 eV, and their lifetimes, which would smooth peaks and dips, are left out.", "A reflectance is a flat surface's at normal incidence, and the colour is that of its mirror reflection in daylight. They and ε are means over polarisations. The film is free-standing and has that mean ε, and the sunlight is AM1.5G. The sphere is far smaller than the wavelength, and a value for a range is a mean over photon energy. The dip is the lowest clear local minimum from 390 to 750 nm, and its place is only rough.", "The lowest plasmon is taken as the first energy at which ε₁ rises through zero with an ε₂ under 2, or under 5 if that zero is sharp. The strongest peak of energy loss can lie far higher. Over 8 eV ε₁ often grazes zero, so the plasmon can be many eV wide, and another zero could have counted. Its energy hasn't been tested against measurement."], "structure": {"cell": {"a": 3.935, "c": 11.511}, "sites": [["Y", "2a", 0, 0, 0], ["Ir", "4e", 0, 0, 0.3856], ["Al", "4d", 0, 0.5, 0.25]], "relaxed_in": "r²SCAN", "starting_structure": "a calculated one from the Open Quantum Materials Database"}, "values": {"unscreened_plasma_energy_of_free_electrons_eV": 5.46, "least_unscreened_plasma_energy_over_polarisations_eV": 5.0, "polarisation_of_plasmon_and_onset": "across c", "lowest_plasmon_eV": 16.51, "interband_onset_eV": null, "reflectance_percent": {"450 nm": 54, "550 nm": 57, "633 nm": 57, "650 nm": 58}, "permittivity_at_633_nm": {"ε1": -3.9, "ε2": 19}, "dip_in_reflectance": {"wavelength_nm": 420, "reflectance_percent": 50}, "interband_ε2": {"0.5 eV": 45, "0.75 eV": 34, "1 eV": 32, "1.25 eV": 28, "1.5 eV": 24, "2 eV": 19, "3 eV": 14, "5 eV": 6.9}, "plasmonic_quality_−ε1/ε2_at_633_nm": 0.2, "colour_CIELAB": {"L*": 80, "a*": -1, "b*": 3, "C*": 3}, "sunlight_absorbed_by_an_opaque_piece_percent": 37, "daylight_through_a_10_nm_film_percent": 23, "width_of_hyperbolic_range_eV": 0.0, "absorption_of_a_small_sphere_in_water_um2_per_um3": {"400 to 700 nm": 16, "700 to 1350 nm": 5.3}, "mean_interband_ε2_from_800_to_2500_nm": 32}, "ground_state": {"method": "r²SCAN", "program": "dft", "energy_above_hull_meV_per_atom": 72, "magnetic_order": "none"}, "notes_on_the_results": {"notes": ["The free electrons' plasma energy is 5.46 eV (5.7 across c and 5.0 along c). The plasmon is given for light polarised across c, where the crystal conducts best. That polarisation's ε₁ first rises through zero at 4.53 eV, but with an ε₂ of 4.9 that is too damped to count as a plasmon. With such a loss a zero counts only if its width is under a fifth of its energy, and this one's width is 2.13 eV. The lowest zero that is sharp, or has little loss, is the plasmon at 16.51 eV.", "Up to 8 eV, the mean ε₂ of the transitions between bands has a local peak of 7.5 at 5.4 eV. For light polarised across c, the ε₂ of the transitions between bands is already over 1 at 0.3 eV, the lowest energy that is looked at, so no onset is given. A clear window, in which it stays under 1 just above the plasmon, is looked for only where the plasmon lies under 5 eV.", "At 633 nm, depending on the polarisation, it reflects 60% across c and 52% along c, a contrast of 8 points.", "Between 0.5 and 5 eV, a small sphere of it in water absorbs with its most prominent peak at 4.32 eV, where its cross-section for each volume is 72 μm² per μm³ and ε is −1.2 + 5.0i for the polarisation that absorbs most. The sphere's plasmon needs ε₁ near −3.5 and a small ε₂.", "From 6.70 eV to 7.24 eV, ε₁ is negative for one polarisation and positive for another, and that is the widest of several such stretches. But to count as hyperbolic it has to be larger in size than ε₂ in both, and no such range is 0.05 eV wide. Within that stretch it comes nearest at 7.16 eV, where ε is −0.32 + 3.5i across c and 0.45 + 4.4i along c."]}, "run_times": {"this_property": ["r²SCAN single point with independent-particle optics (5 atoms, 800 k-points, 400-point k-mesh for the optics, 71 bands, k·p interpolation between the k-points): 45 s on 4 vCPUs (Intel Xeon)."]}}